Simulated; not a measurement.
{"formula": "TiTa(PO4)3", "space_group": "R3c", "property": "relaxed structure and formation energy", "method": {"name": "r²SCAN", "program": "dft", "known_error": "On oxides and halides in our tests, it missed measured formation enthalpies by 0.07 eV per atom and volumes by 1% on average. Its competing phases and elements may have used one too. Put on one zero, their energies agreed within 0.13 meV per atom in nine of ten, but about one magnetic run in fifty ended in another state."}, "notes": ["A learned potential took the relaxation's first steps, and DFT finished it. No distortion of lower symmetry was looked for, except any that an order of spins or orbitals brings, so the crystal may be unstable against one.", "The values with spin–orbit coupling rest on a further run, with no atom moved. All the others leave it out.", "The hull is built from a list of measured and predicted phases of these elements, in the same method. Most of those were relaxed by a learned potential and then loosely by DFT, which in a few left the potential's cell as it was.", "In our tests the cohesive energies of 22 transition metals missed by 0.4 eV per atom on average, and a compound carries its elements' errors in proportion.", "A label such as O1 counts that element's sites, in the structure's order.", "Our list of phases has no other structure of this formula, so none was compared.", "The relaxed crystal is itself among the listed phases, one from the Materials Project.", "In a wide-gap oxide of Ti, V, Nb, Ta, Mo or W, the gap in r²SCAN is typically 0 to 15% below the measured edge of absorption, by our tests."], "structure": {"cell": {"a": 8.615, "c": 22.071}, "sites": [["Ti", "6a", 0, 0, 0.002], ["Ta", "6a", 0, 0, 0.2195], ["P", "18b", 0.0071, 0.2853, 0.1095], ["O", "18b", 0.0341, 0.1984, 0.054], ["O", "18b", 0.0286, 0.2011, 0.7679], ["O", "18b", 0.1656, 0.4698, 0.8327], ["O", "18b", 0.1692, 0.4693, 0.1195]], "relaxed_in": "r²SCAN", "before_relaxation": {"source": "a calculated one from the Materials Project", "space_group": "R3c", "cell": {"a": 8.715, "c": 21.962}, "sites": [["Ti", "6a", 0, 0, 0], ["Ta", "6a", 0, 0, 0.2209], ["P", "18b", 0.0039, 0.2841, 0.1095], ["O", "18b", 0.0223, 0.1937, 0.053], ["O", "18b", 0.0311, 0.1995, 0.7709], ["O", "18b", 0.1632, 0.4716, 0.8339], ["O", "18b", 0.1652, 0.4696, 0.1173]]}}, "values": {"formation_energy_eV_per_atom": -2.756, "energy_above_hull_meV_per_atom": 0, "cohesive_energy_eV_per_atom": 6.1, "band_gap_eV": 3.45, "gap_is_direct": false, "least_direct_gap_eV": 3.47, "density_g_per_cm3": 3.61, "volume_Å3_per_atom": 13.91, "magnetic_order": "none", "formation_energy_with_spin_orbit_eV_per_atom": -2.755, "band_gap_with_spin_orbit_eV": 3.45, "least_direct_gap_with_spin_orbit_eV": 3.46, "dimensions_of_bonding": 3, "is_polar": true, "nearest_neighbours_Å": {"P–O": 1.51, "Ti–O": 1.91, "Ta–O": 1.94}, "neighbours": {"Ti": "6 O (3 at 1.91 and 3 at 1.96 Å) [TiO₆ octahedron]", "Ta": "6 O (3 at 1.94 and 3 at 1.98 Å) [TaO₆ octahedron]", "P": "4 O at 1.51 to 1.55 Å", "O1 and O4": "1 P at 1.51 to 1.52 Å and 1 Ti at 1.91 to 1.96 Å (P–O–Ti 154 to 156°)", "O2 and O3": "1 P at 1.54 to 1.55 Å and 1 Ta at 1.94 to 1.98 Å (P–O–Ta 153 to 155°)"}, "lowest_mixture_of_other_formulas": [{"formula": "TiP2O7", "space_group": "P2_1/c", "share_of_atoms": 0.588, "formation_energy_eV_per_atom": -2.691, "structure_is_by_analogy": true}, {"formula": "TaO(PO4)", "space_group": "Pnma", "share_of_atoms": 0.412, "formation_energy_eV_per_atom": -2.812, "structure_is_from": "the Materials Project"}], "energy_above_that_mixture_meV_per_atom": -15}, "notes_on_the_results": {"notes": ["Through its 6 O, Ti shares corners with 6 P. Through its 6 O, Ta shares corners with 6 P. Through its 4 O, P shares corners with 2 Ti and 2 Ta.", "The formation energy is relative to ω-Ti (lower in r²SCAN than its usual form), bcc Ta, black P (measured enthalpies usually start from red P or else from white P, which lies higher) and O₂ molecules.", "No moments survive from a start with parallel spins.", "The band gap is indirect, from Γ to the zone-boundary point k = (0, 0.5, 1). The least direct gap lies at Γ. Here k is in the reciprocal axes of the conventional cell."]}, "run_times": {"relaxation_and_ground_state": ["The learned potential PET-MAD, first guess at the structure, which DFT may not use (34 atoms): 18 s on 4 vCPUs (AMD EPYC).", "r²SCAN single point, 2 runs (34 atoms): 15 s (16 k-points) and 39 s (3×3×3 k-mesh, spin-polarised) on 4 vCPUs (AMD EPYC).", "r²SCAN single point (34 atoms, 108 k-points): 14 s on 16 vCPUs (AMD EPYC).", "r²SCAN relaxation (34 atoms, 3×3×3 k-mesh, 6 steps): 15 s on 16 vCPUs (AMD EPYC).", "r²SCAN single point with band energies, 2 runs (34 atoms, 25 k-points): 14 s (bands at 19 k-points) and 19 s (bands at 35 k-points) on 16 vCPUs (AMD EPYC).", "r²SCAN+SOC single point with band energies (34 atoms, 16 k-points, bands at 10 k-points): 23 s on 16 vCPUs (AMD EPYC).", "Together these used 27 vCPU-minutes."]}}